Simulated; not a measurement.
{"formula": "Mn3IrN", "space_group": "Pm-3m", "property": "Bader charges", "method": {"name": "r²SCAN, with Bader's analysis of the density", "program": "our DFT code", "known_error": "In our tests on over 100 crystals, our DFT code's and VASP's mean charges of an element differed by 0.01 e in the median, and by about 0.3 e at most, in perchlorates, where our DFT code's match a calculation with all the electrons."}, "notes": ["A Bader charge is not an oxidation state: in a salt it's usually smaller, and in an alloy it also counts how the atoms share the space.", "Our own script averages the atoms' charges, and gives any maximum of the density on a bond between two like atoms of a non-metal or metalloid to those atoms.", "Electrons between the atoms, as in an electride, count as an atom's unless the density has a maximum there.", "The values leave out spin–orbit coupling.", "The remaining notes are on the crystal's structure and ground state.", "r²SCAN can give a metal moments that are too large, or that the real one lacks, and can choose the wrong order.", "r²SCAN's large moments on Mn made several metals' volumes over 5% too large in our tests."], "caution": "The crystal's structure or ground state is in some doubt; see the notes after the results.", "values": {"mean_charges_e": {"Mn": 1.02, "Ir": -1.46, "N": -1.59}, "mean_basin_volumes_Å3": {"Mn": 9.7, "Ir": 22.4, "N": 9.1}}, "structure": {"cell": {"a": 3.93}, "sites": [["Mn", "3c", 0, 0.5, 0.5], ["Ir", "1a", 0, 0, 0], ["N", "1b", 0.5, 0.5, 0.5]], "relaxed_in": "r²SCAN", "starting_structure": "a measured one from the Crystallography Open Database"}, "ground_state": {"method": "r²SCAN", "program": "our DFT code", "energy_above_hull_meV_per_atom": 2, "magnetic_order": "antiferromagnetic"}, "notes_on_the_results": {"notes": ["The remaining notes are on the crystal's structure and ground state.", "In its magnetic order, a distortion strains the crystal by up to 1.2% and shifts atoms by up to 0.05 Å, which is averaged out in the structure that is given."]}, "run_times": {"this_property": ["Our DFT code, r²SCAN single point with Bader charges (10 atoms, 810 k-points, spin-polarised): 21 s on 16 vCPUs (AMD EPYC)."]}}